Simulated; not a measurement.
{"formula": "Yb6Cu23", "space_group": "Fm-3m", "property": "relaxed structure and formation energy", "method": {"name": "r²SCAN", "program": "our DFT code", "known_error": "On alloys and other crystals with few anions or none in our tests, it missed measured formation enthalpies by 0.05 eV per atom and volumes by 1.5% on average. Its competing phases and elements may have used any of our builds. Put on one zero, their energies agreed within 0.13 meV per atom in nine of ten, but about one magnetic run in fifty ended in another state."}, "notes": ["A learned potential took the relaxation's first steps, and DFT finished it. No distortion of lower symmetry was looked for, except any that an order of spins or orbitals brings, so the crystal may be unstable against one.", "The hull is built from a list of measured and predicted phases of these elements, in the same method. Most of those were relaxed by a learned potential and then loosely by DFT, which in a few left the potential's cell as it was.", "In our tests the cohesive energies of 22 transition metals missed by 0.4 eV per atom on average, and a compound carries its elements' errors in proportion.", "The states at the Fermi level are averaged over about 0.1 eV.", "A label such as Cu1 counts that element's sites, in the structure's order.", "The formation energy is relative to fcc Yb and fcc Cu.", "Our list of phases has no other structure of this formula, so none was compared.", "r²SCAN binds trivalent Yb too weakly, by about 0.6 eV for each Yb atom beyond its usual error, and divalent YbCl₂ by 0.4, in our tests against measurement. It also puts Yb's filled 4f levels too high, which narrows the gap of a compound of divalent Yb or closes it."], "structure": {"cell": {"a": 12.009}, "sites": [["Yb", "24e", 0.2868, 0, 0], ["Cu", "4a", 0, 0, 0], ["Cu", "24d", 0, 0.25, 0.25], ["Cu", "32f", 0.1231, 0.1231, 0.1231], ["Cu", "32f", 0.3252, 0.3252, 0.3252]], "relaxed_in": "r²SCAN", "before_relaxation": {"source": "a calculated one from the Materials Project", "space_group": "Fm-3m", "cell": {"a": 12.06}, "sites": [["Yb", "24e", 0.2824, 0, 0], ["Cu", "4a", 0, 0, 0], ["Cu", "24d", 0, 0.25, 0.25], ["Cu", "32f", 0.122, 0.122, 0.122], ["Cu", "32f", 0.3259, 0.3259, 0.3259]]}}, "values": {"formation_energy_eV_per_atom": -0.147, "energy_above_hull_meV_per_atom": 33, "cohesive_energy_eV_per_atom": 3.65, "band_gap_eV": 0.0, "states_at_fermi_level_per_eV_per_atom": 0.56, "unenhanced_sommerfeld_coefficient_mJ_per_K2_per_mol_of_atoms": 1.33, "density_g_per_cm3": 9.59, "volume_Å3_per_atom": 14.93, "magnetic_order": "none", "formation_energy_with_spin_orbit_eV_per_atom": -0.161, "band_gap_with_spin_orbit_eV": 0.0, "states_at_fermi_level_with_spin_orbit_per_eV_per_atom": null, "dimensions_of_bonding": 3, "is_polar": false, "nearest_neighbours_Å": {"Cu–Cu": 2.46, "Yb–Cu": 2.87}, "neighbours": {"Yb": "12 Cu (4 at 2.87, 4 at 3.01 and 4 at 3.03 Å) and 4 Yb at 3.62 Å [1 more Cu at 3.44 Å]", "Cu1": "8 Cu at 2.56 Å [cube]", "Cu2": "8 Cu (4 at 2.46 and 4 at 2.61 Å) and 4 Yb at 3.03 Å [icosahedron]", "Cu3": "10 Cu (7 at 2.56 to 2.61 and 3 at 2.96 Å) and 3 Yb at 2.87 Å", "Cu4": "9 Cu (3 at 2.46, 3 at 2.55 and 3 at 2.58 Å) and 3 Yb at 3.01 Å [icosahedron]"}, "lowest_mixture_of_other_formulas": [{"formula": "YbCu5", "space_group": "P6/mmm", "share_of_atoms": 0.759, "formation_energy_eV_per_atom": -0.168, "structure_is_from": "the Materials Project"}, {"formula": "YbCu2", "space_group": "Imma", "share_of_atoms": 0.241, "formation_energy_eV_per_atom": -0.219, "structure_is_from": "the Materials Project"}], "energy_above_that_mixture_meV_per_atom": 33}, "notes_on_the_results": {"notes": ["The values with spin–orbit coupling rest on a further run, with no atom moved. All the others leave it out. In our tests on six compounds, our DFT code and VASP differed by 0.01 eV per atom on average in the coupling's effect on the formation energy. The states vary steeply with energy near the Fermi level, so their average can be far from the density at that level itself.", "The relaxed crystal is itself among the listed phases, one from the Materials Project, and the Materials Project or the COD lists a sample in its space group.", "No lower state came from starting with parallel or opposed spins. The first, coarse run had moments, which died in the relaxation."]}, "run_times": {"relaxation_and_ground_state": ["Our DFT code, r²SCAN single point, 4 runs (29 atoms): from 13 s (5×5×5 k-mesh, light settings) to 21 s (3×3×3 k-mesh, spin-polarised) on 4 vCPUs (AMD EPYC), summing to 61 s.", "Our DFT code, r²SCAN single point, 9 runs: from 9 s (29 atoms, 5×5×5 k-mesh, spin-polarised, light settings) to 46 s (58 atoms, 54 k-points, spin-polarised, light settings) on 16 vCPUs, summing to 3.6 min.", "Our DFT code, r²SCAN relaxation, 2 runs (29 atoms, 5×5×5 k-mesh, spin-polarised, 6 steps): 24 s each on 16 vCPUs (AMD EPYC).", "Our DFT code, r²SCAN single point with band energies (29 atoms, 5×5×5 k-mesh, bands at 29 k-points): 25 s on 16 vCPUs (Intel Xeon).", "Our DFT code, r²SCAN single point with density of states (29 atoms, 4×4×4 k-mesh, 8×8×8 k-mesh for the density of states): 24 s on 16 vCPUs (Intel Xeon).", "Our DFT code, r²SCAN+SOC single point with density of states (29 atoms, 4×4×4 k-mesh, 8×8×8 k-mesh for the density of states): 79 s on 16 vCPUs (Intel Xeon).", "Together these used 1.8 vCPU-hours."]}}